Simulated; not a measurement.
{"formula": "Sr", "space_group": "Fm-3m", "property": "vacancy", "of": {"defect": "Sr vacancy", "charge": 0}, "method": {"name": "r²SCAN supercell, relaxed in a fixed cell", "program": "dft", "known_error": "In 25 pure metals the vacancy's energy was 0.3 eV from the measured one on average and up to 1.1 eV off; no alloy or metallic compound was checked, and of magnetic compounds only two oxides, whose O vacancies were 0.3 and 0.9 eV too high."}, "caution": "The crystal's structure or ground state is in some doubt; see the notes after the results.", "values": {"formation_energy_with_its_atom_put_in_its_element_eV": null, "element_as": null, "change_of_net_moment_muB": null}, "structure": {"cell": {"a": 6.116}, "sites": [["Sr", "4a", 0, 0, 0]], "relaxed_in": "r²SCAN", "starting_structure": "a measured one from the Crystallography Open Database"}, "ground_state": {"method": "r²SCAN", "program": "dft", "energy_above_hull_meV_per_atom": 0, "magnetic_order": "ferromagnetic", "kind_of_order_is_decided_in_this_method": false}, "notes_on_the_results": {"notes": ["Its energy isn't settled. The crystal itself has a lower form, into which the defect lets it relax. With the atom put back, the supercell of 48 atoms relaxes to 5 meV per atom under the crystal, or 0.22 eV in all. There Sr has moved furthest, by 0.05 Å, and to within 0.1 Å the space group is Fm-3m. In a metal, so small a gain may come from the sampling of k-points. In a supercell of 48 atoms that repeats every 15.0 Å, the calculation gave 1.06 eV for the vacancy, against fcc Sr (space group Fm-3m, ferromagnetic in r²SCAN, unlike the real metal; the moments lower that metal by about 8 meV per Sr atom). The vacancy is set against the supercell relaxed without it, which lies 0.22 eV under the undistorted crystal. The cell's net moment changed by −6.27 μB. A lone vacancy's energy in this crystal may be very different, so nothing here counts as a value. A learned potential (PET-OMat) gave DFT its first guess.", "The remaining notes are on the crystal's structure and ground state.", "The magnetic order is undecided, since no order with opposed spins was tried. DFT often gives a metal weak moments that the real one lacks, so this one's may not be real."]}, "run_times": {"this_property": ["The learned potential PET-OMat, relaxations of a supercell with a vacancy (47 atoms, 1 defect position): 21 s on 16 vCPUs (Intel Xeon).", "r²SCAN relaxation in a fixed cell, 2 runs (8 k-points, spin-polarised): 8.0 min (47 atoms, 3 steps) and 11 min (48 atoms, 4 steps) on 16 vCPUs (AMD EPYC).", "r²SCAN single point, 3 runs (1 atom, spin-polarised): from 22 s (384 k-points) to 89 s (3,072 k-points) on 4 vCPUs (AMD EPYC), summing to 2.3 min.", "r²SCAN single point, 3 runs (spin-polarised): from 11 min (47 atoms, 8 k-points) to 27 min (48 atoms, 4×4×4 k-mesh) on 16 vCPUs (AMD EPYC), summing to 61 min.", "Together these used 22 vCPU-hours.", "Its runs, timed or not, include those on the perfect crystal, but not any shared ones behind its element's energy."]}}